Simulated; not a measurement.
{"formula": "V4S9Br4", "space_group": "P4/nmm", "property": "lattice thermal conductivity", "of": {"temperature_K": 600}, "method": {"name": "the phonons' Boltzmann equation with three-phonon, four-phonon and isotope scattering but none by spins, and wave-like tunnelling between branches, on forces from r²SCAN+rVV10", "program": "The DFT code, phono3py 4.13 and FourPhonon 1.3, with our own scripts for the force constants", "known_error": "Our test against measurement left out runs that failed such a check."}, "notes": ["The crystal is taken as perfectly ordered, and any mixing of its elements on one kind of site, as in a solid solution, would usually lower the conductivity, and greatly if their masses differ widely.", "An element's sites are numbered in the order in which the structure lists them.", "Wavevectors q are in the reciprocal axes of the conventional cell.", "The remaining notes are on the crystal's structure and ground state.", "Without a U, the gap in r²SCAN+rVV10 of a compound with moments on an open d shell can be several times too narrow.", "r²SCAN+rVV10 can choose the wrong magnetic order, or give one to a crystal that really has none."], "caution": "Some of these results are doubtful; see the notes after them.", "values": {"conductivity_W_per_m_K": null}, "structure": {"origin_choice": 2, "cell": {"a": 10.92, "c": 7.021}, "sites": [["V", "8j", 0.1111, 0.1111, 0.1252], ["S", "2c", 0.25, 0.25, 0.9777], ["S", "8i", 0.25, 0.0354, 0.3588], ["S", "8i", 0.25, 0.5578, 0.1094], ["Br", "8j", 0.0519, 0.0519, 0.7768]], "relaxed_in": "r²SCAN+rVV10", "starting_structure": "a calculated one from the Materials Project"}, "ground_state": {"method": "r²SCAN+rVV10", "program": "dft", "energy_above_hull_meV_per_atom": 0, "magnetic_order": "antiferromagnetic"}, "notes_on_the_results": {"notes": ["The conductivity isn't settled, since much of the heat would pass by tunnelling between modes, which this method overestimates in a crystal of weakly bound layers, chains or molecules.", "The solution itself came to 0.88 W/(m K), as a mean over directions. That and the figures below may be far off, and count as no values. The force constants were fitted to the forces in 44 randomly displaced supercells, with Born charges found by perturbation theory with PBEsol+U, on the crystal as relaxed in that, with a U of 2.4 eV on V.", "By direction, the solution came to 1.12 W/(m K) in the plane of a and b, and 0.40 along c. The lowest isn't settled, since much of it is tunnelling between modes, which this method overestimates across weakly bound layers or chains.", "The forces are those of the antiferromagnetic state that was calculated, at 0 K. Its spins then have less symmetry than the crystal, so the fit averages the force constants over their domains, and misses the harmonic forces by 4.0%. Heat that the spins carry is left out, and so is their scattering of phonons. That scattering would lower the lattice's part, above all where the spins are disordered. In our test at 300 K, MnF₂, MnO and MnTe, and NiO and Fe₂O₃ with a U, came out at 0.7 to 1.4 times their measured conductivities, but Cr₂O₃ at 3.4 times.", "The heat capacity is 1.62 MJ/(m³ K). In displacements as large as classical thermal motion's, the cubic forces are 24% of the harmonic ones. The strongest bonds set that figure, which says little of a loosely held atom. Over all the modes, most of which carry little heat, the phonons' widths are on average 3.7% of their frequencies, and would be 2.3% without four-phonon scattering. Four-phonon collisions make 11% of the scattering of those that carry the heat.", "Half of the heat is carried by phonons below 32 cm⁻¹, and nine tenths below 97, in a spectrum that reaches 579 and whose widest gap runs from 387 to 575. Half is carried by free paths of over 11 nm, in modes that hold 1.1% of the heat capacity. Half is carried by phonons that are faster than 1.7 km/s, and half by those that live longer than 6.4 ps. These medians follow whichever modes still carry the heat, so more scattering can raise them.", "By frequency, in steps of 20 cm⁻¹ from zero, the shares of the heat are 33, 26, 13, 13, 6 and 4%, with 4% above 120. By branch, counted from the lowest at each wavevector, the first 6 carry 19, 21, 20, 2, 5 and 2%, and the other 96 together 30%.", "These are the 8 modes with the largest shares of the heat on this mesh of 175 wavevectors, each with its number of equivalent wavevectors, its frequency, speed and lifetime, and their joint share: branch 3 at q = (1/5, 0, 0), ×4, 19 cm⁻¹, 2.8 km/s, 30 ps, 6.9%; branch 2 at q = (1/5, 0, 1/7), ×8, 20 cm⁻¹, 2.6 km/s, 16 ps, 6.0%; branch 2 at q = (1/5, 0, 0), ×4, 18 cm⁻¹, 2.5 km/s, 17 ps, 3.2%; branch 1 at q = (1/5, 0, 1/7), ×8, 15 cm⁻¹, 1.5 km/s, 24 ps, 3.1%; branch 2 at q = (1/5, 1/5, 0), ×4, 17 cm⁻¹, 2.0 km/s, 24 ps, 2.6%; branch 3 at q = (1/5, 1/5, 1/7), ×8, 33 cm⁻¹, 2.7 km/s, 7.1 ps, 2.5%; branch 1 at q = (2/5, 1/5, 3/7), ×16, 25 cm⁻¹, 2.0 km/s, 6.4 ps, 1.9%; branch 1 at q = (1/5, 1/5, 1/7), ×8, 17 cm⁻¹, 1.7 km/s, 14 ps, 1.9%. The modes nearest Γ also stand for the longer waves that the mesh misses, so their shares, and those of the lowest frequencies, depend on the mesh.", "It would be 11% higher without four-phonon scattering, 1% higher with one isotope of each element, and 1% lower by relaxation times, which treat every collision as resisting the flow. Tunnelling between modes gives 22% of it, or 0.19 W/(m K), which is left out of the shares of the heat above. Our own correction for the longest sound waves, which phono3py's mesh samples poorly, gives 10% of the conductivity. In grains of 100 nm, whose walls scatter every phonon, it is 0.76 W/(m K), or 86% as much. That includes 0.18 W/(m K) of tunnelling, which was calculated again with the walls' scattering added to the modes' widths. Of the heat in those grains, tunnelling aside, half is carried below 35 cm⁻¹ and nine tenths below 100, and the lowest three branches carry 54%. Tunnelling isn't calculated again for the mean values without four-phonon scattering and with one isotope of each element, but is held at 0.19 W/(m K).", "By the fitted force constants, the lowest optical mode at Γ is 32 cm⁻¹, moving the atoms mostly perpendicular to c, with 67% of its kinetic energy on Br, 22% on S (14% on S3) and 11% on V; and the lowest mode of the waves that double the cell, at Z, is 17 cm⁻¹, moving the atoms mostly perpendicular to c, with 37% of its kinetic energy on S (17% on S2 and 16% on S3), 37% on Br and 26% on V. Under 40 cm⁻¹ the fit can be off by tens of cm⁻¹, and can hide a weak instability. A mode can be low because its atoms are heavy, so these shares needn't show which atom is held most loosely.", "A separate calculation of its harmonic spectrum, by frozen waves, found no imaginary mode at its own wavevectors.", "The remaining notes are on the crystal's structure and ground state.", "In its magnetic order, a distortion shifts atoms by up to 0.03 Å, which is averaged out in the structure that is given."]}, "run_times": {"this_property": ["Drawing of randomly displaced supercells: 2 s on 4 vCPUs (AMD EPYC).", "r²SCAN+rVV10 single point, 48 runs (spin-polarised): from 27 s (102 atoms, 4 k-points) to 4.7 min (170 atoms, 2×2×2 k-mesh) on 16 vCPUs (AMD EPYC), summing to 65 min.", "PBEsol+U single point, 3 runs (34 atoms, spin-polarised): from 13 s (16 k-points) to 43 s (64 k-points) on 16 vCPUs (AMD EPYC), summing to 72 s.", "PBEsol+U search for the lowest filling of the orbitals (34 atoms, 4 k-points, spin-polarised, light settings): 49 s on 4 vCPUs (AMD EPYC).", "PBEsol+U relaxation, 2 runs (34 atoms, spin-polarised): 33 s (54 k-points, 2 steps) and 50 s (24 k-points, 8 steps) on 16 vCPUs (AMD EPYC).", "PBEsol+U single point with band energies, 3 runs (34 atoms, 54 k-points, spin-polarised): from 60 s (bands at 48 k-points) to 2.5 min (bands at 126 k-points) on 16 vCPUs (AMD EPYC), summing to 5.2 min.", "PBEsol+U DFPT permittivity and Born charges with their ground state (34 atoms, 24 k-points, further k-points of its own for the field's response, spin-polarised): 5.8 min on 16 vCPUs (AMD EPYC).", "phono3py and FourPhonon, phonon Boltzmann transport with three-phonon scattering and randomly sampled four-phonon processes, after a fit of force constants to given forces (34 atoms, 175 three-phonon q-points): 4.0 min on 16 vCPUs (AMD EPYC).", "Together these used 22 vCPU-hours."]}}